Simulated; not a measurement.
{"material": "amorphous Ta₀.₇B₀.₃O₂.₂ on 4H-SiC", "family": "amorphous insulators on GaN and silicon carbide", "design": {"channel": "4H-SiC", "host": "Ta", "guest": "B", "share": 0.3, "nitrogen": 0}, "what": "one cell of amorphous Ta₀.₇B₀.₃O₂.₂", "formula": "Ta21B9O66", "method": "Quenched from the melt with the learned potential PET-MAD, which also gave the vibrations, and relaxed with its cell in r²SCAN (our DFT code). The gap with vibrations is from one snapshot, so its difference from the gap at rest is noisy. A gap is at Γ. It passes over one filled level for every 20 anions, and up to as many empty ones that are spread over fewer than ten atoms. The optical permittivity is from r²SCAN in VASP.", "check_against_measurements": {"summary": "Barriers for holes were compared with 18 photoemission values from three groups, mostly of simple oxides on GaN. A change of insulator within one group's values was 0.63 eV off, against 1.03 eV for predicting no change, but among the metal oxides alone it was hardly better than predicting no change. Barriers for electrons failed the same check (1.6 eV off, no better than no change), and oxynitrides, the interface's own dipole and the other properties are unchecked.", "properties": {"barrier for holes": {"bar": "missed, with an error in a change of 0.63 eV, where 0.5 was allowed and predicting no change gives 1.03", "least_change_taken_as_resolved": "0.65 eV"}}, "failed": {"barrier for electrons": "an error in a change of 1.63 eV, against a bar of 0.50 and 1.60 for predicting no change"}}, "known_limit": "Against 12 measured cases on GaN and SiC, ten of this method's conduction edges were within about 0.8 eV, as often high as low. MgO's was about 3 eV too low, and that of an oxide of Al and Ti 1.5 eV too high. So a change in the barrier for electrons between insulators was no better than predicting none.", "caveats": ["By our own rule, a cell is partly crystallised if its cations' strongest Bragg peak is over half a perfect crystal's. Glassy ones have 0.15 to 0.4 of it, and some lie between.", "The hybrid's gaps of these glasses can miss those of real films by about 2 eV either way. Silica's is 9.9 eV against a measured 8.9 (Afanas'ev and Stesmans, 2000), and MgO's barriers on GaN are 2.3 eV for holes and 0.1 for electrons, against a measured 1.2 and 2.8 (Supardan and colleagues, 2019)."], "quench_ps": 13.8, "partly_crystallised": false, "density_g_cm3": 5.902, "optical_permittivity_zz": 3.613, "gap_ev": {"r2scan": 3.885, "hse06": 4.958, "dielectric_dependent_pbe0": 5.974, "dielectric_dependent_pbe0_with_vibrations": 5.636}, "cations": {"B": {"anions_around": 3.0, "median_bond_angstrom": 1.377}, "Ta": {"anions_around": 5.571, "median_bond_angstrom": 1.95}}, "largest_force_left_ev_angstrom": 0.052, "structure_from_learned_potential": {"lattice_angstrom": [[11.196, 0.0, 0.0], [0.0, 11.196, 0.0], [0.0, 0.0, 11.196]], "sites_fractional": [["Ta", 0.1141, 0.6937, 0.8796], ["B", 0.4947, 0.3069, 0.5803], ["O", 0.7796, 0.2142, 0.5417], ["B", 0.3066, 0.2401, 0.6366], ["O", 0.9794, 0.6869, 0.0066], ["O", 0.1247, 0.6509, 0.5388], ["O", 0.2607, 0.3174, 0.0499], ["Ta", 0.8396, 0.7862, 0.9293], ["O", 0.84, 0.3988, 0.8321], ["O", 0.2495, 0.7972, 0.4129], ["O", 0.3816, 0.1461, 0.3339], ["O", 0.4929, 0.8252, 0.3586], ["Ta", 0.6811, 0.0805, 0.5561], ["O", 0.2157, 0.2084, 0.7077], ["O", 0.7081, 0.0617, 0.2147], ["O", 0.293, 0.1962, 0.5191], ["O", 0.7159, 0.5748, 0.0816], ["O", 0.7716, 0.4238, 0.4182], ["O", 0.3512, 0.0892, 0.0803], ["O", 0.7649, 0.8335, 0.3362], ["B", 0.4474, 0.015, 0.0644], ["O", 0.2332, 0.5685, 0.3413], ["Ta", 0.8938, 0.335, 0.4731], ["O", 0.9858, 0.808, 0.8221], ["Ta", 0.379, 0.7049, 0.3474], ["O", 0.0723, 0.3327, 0.8841], ["Ta", 0.0289, 0.1152, 0.2733], ["O", 0.502, 0.9735, 0.163], ["O", 0.2171, 0.9763, 0.6098], ["O", 0.9215, 0.2368, 0.3399], ["B", 0.7873, 0.7165, 0.3621], ["Ta", 0.7672, 0.5721, 0.7041], ["Ta", 0.8052, 0.4634, 0.9937], ["Ta", 0.7676, 0.1492, 0.0899], ["O", 0.1376, 0.4597, 0.1933], ["O", 0.8987, 0.6774, 0.4018], ["O", 0.1664, 0.8071, 0.007], ["Ta", 0.1338, 0.4195, 0.0274], ["O", 0.6967, 0.6343, 0.3499], ["O", 0.5715, 0.3937, 0.5639], ["O", 0.4883, 0.9893, 0.9508], ["Ta", 0.2108, 0.8056, 0.5814], ["Ta", 0.1115, 0.1075, 0.6064], ["Ta", 0.3361, 0.2242, 0.1828], ["O", 0.2021, 0.7482, 0.7508], ["O", 0.065, 0.0916, 0.4435], ["O", 0.9297, 0.1376, 0.1235], ["Ta", 0.9087, 0.8805, 0.669], ["O", 0.7986, 0.9168, 0.8118], ["O", 0.8716, 0.4643, 0.6235], ["O", 0.0142, 0.2876, 0.6158], ["O", 0.4057, 0.6805, 0.1841], ["O", 0.6203, 0.7774, 0.1658], ["Ta", 0.0566, 0.6109, 0.3953], ["Ta", 0.619, 0.95, 0.8509], ["O", 0.4031, 0.3085, 0.663], ["O", 0.3132, 0.3771, 0.279], ["O", 0.4986, 0.6415, 0.9343], ["O", 0.0358, 0.8486, 0.5714], ["O", 0.4678, 0.6429, 0.7276], ["O", 0.9933, 0.0428, 0.6984], ["B", 0.3934, 0.1769, 0.4473], ["O", 0.8871, 0.8726, 0.0686], ["Ta", 0.6184, 0.9121, 0.2752], ["Ta", 0.0429, 0.8128, 0.1233], ["O", 0.5728, 0.4029, 0.3081], ["O", 0.834, 0.7238, 0.6689], ["O", 0.4959, 0.2756, 0.1559], ["O", 0.7122, 0.0738, 0.9567], ["O", 0.6205, 0.0632, 0.7127], ["O", 0.7402, 0.3179, 0.0575], ["O", 0.7985, 0.9633, 0.5692], ["O", 0.0457, 0.5514, 0.7776], ["O", 0.6265, 0.526, 0.8068], ["O", 0.8148, 0.6197, 0.8775], ["Ta", 0.6172, 0.5083, 0.4359], ["B", 0.2331, 0.4653, 0.2718], ["B", 0.5278, 0.387, 0.1979], ["O", 0.5321, 0.8446, 0.7476], ["O", 0.611, 0.0108, 0.4245], ["O", 0.6652, 0.5995, 0.5805], ["O", 0.3809, 0.7876, 0.6069], ["O", 0.9542, 0.4469, 0.054], ["O", 0.0169, 0.4521, 0.4188], ["O", 0.0651, 0.702, 0.2414], ["Ta", 0.5532, 0.6424, 0.0922], ["B", 0.5318, 0.6008, 0.8225], ["O", 0.5027, 0.2023, 0.507], ["B", 0.4602, 0.7598, 0.6947], ["O", 0.194, 0.5576, 0.9587], ["Ta", 0.9915, 0.3967, 0.7528], ["O", 0.6711, 0.8109, 0.946], ["O", 0.0548, 0.9536, 0.2216], ["O", 0.5109, 0.4812, 0.1242], ["O", 0.4618, 0.5875, 0.4291], ["O", 0.1613, 0.1899, 0.2256]]}, "structure_after_r2scan": {"lattice_angstrom": [[11.296, 0.058, -0.164], [0.058, 11.041, 0.021], [-0.164, 0.021, 11.177]], "sites_fractional": [["Ta", 0.1155, 0.6995, 0.8799], ["B", 0.4956, 0.3034, 0.5898], ["O", 0.7832, 0.2153, 0.5417], ["B", 0.3071, 0.2411, 0.6396], ["O", 0.9826, 0.6932, 0.0052], ["O", 0.1218, 0.6499, 0.5324], ["O", 0.2497, 0.3175, 0.053], ["Ta", 0.8417, 0.7946, 0.9268], ["O", 0.8423, 0.4069, 0.8199], ["O", 0.2518, 0.8015, 0.4129], ["O", 0.3783, 0.1441, 0.3376], ["O", 0.4932, 0.827, 0.3559], ["Ta", 0.6795, 0.0869, 0.5537], ["O", 0.2168, 0.2116, 0.7089], ["O", 0.718, 0.0577, 0.2112], ["O", 0.2927, 0.1988, 0.5212], ["O", 0.7173, 0.5793, 0.0778], ["O", 0.7708, 0.4241, 0.4183], ["O", 0.3455, 0.0892, 0.0739], ["O", 0.759, 0.8271, 0.3371], ["B", 0.4475, 0.0224, 0.0587], ["O", 0.2329, 0.5699, 0.3421], ["Ta", 0.8956, 0.3322, 0.4679], ["O", 0.9869, 0.8145, 0.8198], ["Ta", 0.3798, 0.706, 0.3504], ["O", 0.0667, 0.3307, 0.8849], ["Ta", 0.028, 0.1192, 0.2719], ["O", 0.5054, 0.9853, 0.1597], ["O", 0.2179, 0.9754, 0.6106], ["O", 0.9098, 0.236, 0.3303], ["B", 0.78, 0.7067, 0.3579], ["Ta", 0.7768, 0.5694, 0.7049], ["Ta", 0.7935, 0.4653, 0.9835], ["Ta", 0.7726, 0.148, 0.0865], ["O", 0.1302, 0.4624, 0.1962], ["O", 0.8926, 0.6637, 0.3899], ["O", 0.1691, 0.8118, 0.0078], ["Ta", 0.1229, 0.4218, 0.0288], ["O", 0.6853, 0.6277, 0.3488], ["O", 0.5762, 0.3877, 0.5777], ["O", 0.4907, 0.9995, 0.9463], ["Ta", 0.2102, 0.8044, 0.5794], ["Ta", 0.1102, 0.109, 0.6082], ["Ta", 0.3311, 0.2218, 0.1832], ["O", 0.2016, 0.7485, 0.7506], ["O", 0.061, 0.0989, 0.4452], ["O", 0.9354, 0.1423, 0.1156], ["Ta", 0.9099, 0.8802, 0.6628], ["O", 0.7941, 0.9147, 0.8007], ["O", 0.8786, 0.4669, 0.6159], ["O", 0.0157, 0.2852, 0.6121], ["O", 0.4034, 0.6771, 0.1881], ["O", 0.614, 0.7821, 0.1622], ["Ta", 0.054, 0.6057, 0.3886], ["Ta", 0.618, 0.9539, 0.8474], ["O", 0.4047, 0.3071, 0.6692], ["O", 0.3138, 0.38, 0.2738], ["O", 0.5032, 0.6323, 0.9425], ["O", 0.0355, 0.8502, 0.5663], ["O", 0.481, 0.636, 0.7347], ["O", 0.9951, 0.0424, 0.6982], ["B", 0.3906, 0.1766, 0.4511], ["O", 0.8933, 0.8849, 0.0643], ["Ta", 0.618, 0.9167, 0.2745], ["Ta", 0.0465, 0.8185, 0.1213], ["O", 0.563, 0.379, 0.3312], ["O", 0.8424, 0.7194, 0.6599], ["O", 0.4903, 0.2698, 0.1607], ["O", 0.7182, 0.0733, 0.9514], ["O", 0.6208, 0.0677, 0.7085], ["O", 0.7365, 0.3171, 0.049], ["O", 0.7956, 0.965, 0.5654], ["O", 0.0467, 0.5553, 0.7757], ["O", 0.6406, 0.5199, 0.8244], ["O", 0.8198, 0.6285, 0.874], ["Ta", 0.6144, 0.5009, 0.4441], ["B", 0.2312, 0.4677, 0.2706], ["B", 0.5267, 0.3752, 0.2153], ["O", 0.5295, 0.8447, 0.7475], ["O", 0.611, 0.0182, 0.4184], ["O", 0.6645, 0.5951, 0.5871], ["O", 0.3789, 0.7748, 0.6099], ["O", 0.9443, 0.4497, 0.0456], ["O", 0.02, 0.4435, 0.4151], ["O", 0.0639, 0.7058, 0.2406], ["Ta", 0.5534, 0.6381, 0.1031], ["B", 0.543, 0.5938, 0.8333], ["O", 0.5002, 0.2003, 0.5129], ["B", 0.4623, 0.7529, 0.6983], ["O", 0.1892, 0.5584, 0.963], ["Ta", 0.9956, 0.3987, 0.7483], ["O", 0.6758, 0.8188, 0.9469], ["O", 0.0595, 0.9574, 0.2249], ["O", 0.5257, 0.4764, 0.1472], ["O", 0.4622, 0.5841, 0.4333], ["O", 0.1603, 0.194, 0.2313]]}, "run_times": ["r²SCAN and HSE06 on the channel's crystal in our DFT code (8 atoms): 8 s on 16 vCPUs (Intel Xeon).", "melt, quench and vibrations of the glass with PET-MAD, 6 runs (96 atoms): 1,229 to 2,830 s each on 4 vCPUs (AMD EPYC, Intel Xeon).", "r²SCAN relaxation of the glass in our DFT code, 6 runs (96 atoms): 150 to 1,438 s each on 16 vCPUs (AMD EPYC, Intel Xeon).", "levels of the glass in our DFT code, once with HSE06 and twice with dielectric-dependent PBE0, 6 runs (96 atoms): 156 to 413 s each on 16 vCPUs (AMD EPYC, Intel Xeon).", "melt and quench of the insulator on the channel with PET-MAD, 10 runs (276 atoms): 571 to 1,566 s each on 16 vCPUs (AMD EPYC, Intel Xeon).", "r²SCAN relaxation of the stack in our DFT code, 10 runs (372 atoms): 154 to 785 s each on 16 vCPUs (AMD EPYC, Intel Xeon)."]}